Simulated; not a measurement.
{"material": "amorphous SiO₂/largely crystalline HfO₂ with an oxide layer of 75% Gd and 25% Be", "family": "dipole layers between amorphous silica and largely crystalline hafnia", "design": {"dopant": "Be", "codopant": "Gd", "share": 75}, "added_cations_1e14_per_cm2": {"Be": 1.81, "Gd": 5.44}, "method": "Learned potentials made this structure. NEP89 quenched the two films, and PET-MAD relaxed them, and then, with every mass set to 25 u, melted the middle of the stack at 5000 K, held it at 3200 K for 4.5 ps, cooled it to 1400 K in 9 ps and then to 100 K, and relaxed it. r²SCAN in VASP at 420 eV (PAW, Γ point, dipole correction) then relaxed it for up to 12 steps, towards 0.12 eV/Å. Atoms tagged 0 stayed where the potentials put them, and those tagged 2 moved as one body. A threshold shift is the vacuum step of a blank, which is the same stack with a layer of HfO₂, less this stack's. The learned potential is poor for open 4f shells, so it melted Y in place of Gd, and only the DFT relaxation tells the two apart. There Gd is trivalent, with its 4f electrons held in the core, so their levels are left out of the gap. Our DFT code has no PAW file of Eu, Gd or Yb with 4f in the core, so VASP calculated these cells. The undoped ones are our DFT code's.", "check_against_measurements": "This method missed its check: for six elements, differences between mean shifts were 0.32 V off, where 0.25 was allowed and predicting no change gives 0.44. That supports a large change's direction, and not its size. The other quantities are unchecked. No measured shift was compared for Be. Measured with Gd alone, in other stacks: about −0.35 V from a cap of unknown dose, though +0.11 V without the gate's silicon overlayer (Caraveo-Frescas et al., Applied Physics Letters, 2012).", "limits": "There is no silicon channel, gate metal or fixed charge, and the layer was put at the interface by hand. The potentials have no explicit long-range electrostatics. PET-MAD's energies favour large dipoles more than r²SCAN's do, so it probably exaggerates differences between layers. The slab's free faces can set its gap. The melt's height is fixed by an assumed volume for each oxide, which the added thickness mostly repeats.", "note": "This is one small glass. Its step scatters from glass to glass by 0.6 to 1.2 V, depending on the layer, so only the mean of many is a prediction. A state's shares are of its weight inside VASP's PAW spheres, and another division would give other shares.", "zero_of_the_shifts": "The blank only adds HfO₂ to HfO₂, which should shift nothing, yet its vacuum step lies 0.26 ± 0.05 V from that of the stack with no layer, for an unknown cause. So the zero of these shifts is unsure by about that much, and those from the blank were mostly more negative than the measured ones.", "threshold_shift_of_all_cells_V": {"mean": -0.339, "standard_error": 0.062, "cells": 125, "mean_from_the_stack_with_no_layer": -0.072}, "r2SCAN": {"vacuum_step_hafnia_less_silica_eV": -1.042, "slab_gap_eV": 4.161, "highest_filled_state_shares": {"Si": 0.0, "O": 0.91, "Hf": 0.04, "Gd": 0.05, "Be": 0.0}, "lowest_empty_state_shares": {"Si": 0.0, "O": 0.14, "Hf": 0.86, "Gd": 0.0, "Be": 0.0}, "threshold_shift_V": -0.431, "largest_force_left_eV_per_angstrom": 1.28, "dopants": {"Be": {"effective_coordination_number": 2.95, "oxygen_bond_angstrom": 1.553, "share_of_its_oxygens_on_Si": 0.57, "share_of_its_oxygens_on_Hf": 0.29}, "Gd": {"effective_coordination_number": 5.19, "oxygen_bond_angstrom": 2.269, "share_of_its_oxygens_on_Si": 0.29, "share_of_its_oxygens_on_Hf": 0.71}}, "Si_O_Si_bridges": 43, "oxygens_on_one_Si": 10, "O_O_bonds": 0}, "structure_from_the_learned_potentials": {"cell_angstrom": [10.5, 10.5, 29.0], "elements": "Si Si O O O O O Si O O Si O O O Si O O O Si O O Si Si O O O O Si O O O O Si O Si O Si O Si O O O O O Si O Si Si Si O O Si Si O O O O O O Si O O O O O Si O Si Si O Si O O O O Hf O Hf Hf Hf O O O O O O Hf Hf Hf O O O Hf Hf Hf O O O O O Hf O O O O Hf Hf O O Hf O Hf O O O Hf Hf O O O Hf Hf O O Hf O Hf Hf O Hf O Hf O O O O O O O O O O O O O Gd Gd O Gd O O O Be Gd O O O Gd Be O O Gd O", "tags": "0001110101000000110010010001101100011110110111111000000001011011000101102221221221121121121221121121222211112222121212121211112221221111111122221111111111111111111", "positions_angstrom": [[7.484, 8.54, 6.429], [7.099, 0.85, 6.418], [1.597, 6.34, 6.087], [4.374, 1.668, 10.177], [5.27, 4.256, 12.424], [8.431, 9.448, 11.978], [4.735, 9.194, 9.096], [1.596, 7.914, 11.324], [6.748, 2.186, 5.551], [10.393, 0.627, 11.369], [2.865, 2.581, 6.554], [6.34, 3.605, 7.662], [8.898, 7.745, 6.476], [1.711, 3.65, 6.117], [1.023, 4.974, 6.728], [5.766, 0.5, 7.317], [2.778, 4.824, 13.17], [7.938, 4.485, 12.027], [5.43, 6.338, 6.193], [4.28, 2.982, 5.914], [6.648, 2.361, 11.307], [6.027, 9.98, 8.568], [9.657, 0.68, 8.248], [10.159, 3.106, 11.618], [5.428, 6.012, 7.808], [2.886, 7.628, 8.044], [1.308, 4.886, 8.33], [3.83, 4.954, 11.916], [1.537, 6.478, 10.54], [9.919, 5.189, 6.537], [6.537, 0.195, 9.922], [6.902, 7.768, 17.705], [6.574, 5.019, 8.445], [10.076, 2.051, 9.042], [5.82, 3.424, 6.121], [10.156, 5.609, 12.637], [5.672, 1.121, 10.967], [1.177, 3.878, 15.162], [8.062, 8.742, 13.426], [6.456, 7.503, 5.763], [1.805, 2.081, 10.408], [9.809, 5.074, 10.113], [7.07, 8.876, 7.977], [2.038, 8.101, 12.83], [6.546, 3.971, 11.436], [6.362, 4.742, 10.009], [9.514, 4.589, 11.64], [2.06, 5.144, 14.623], [9.645, 9.77, 10.936], [3.097, 2.569, 8.153], [2.08, 8.963, 5.958], [1.762, 10.338, 6.788], [2.645, 7.499, 6.439], [8.332, 1.097, 7.438], [2.472, 10.2, 8.232], [7.482, 9.965, 5.617], [10.321, 6.966, 8.487], [2.742, 8.794, 10.513], [4.007, 6.961, 5.75], [0.547, 5.85, 9.426], [6.475, 1.915, 15.211], [2.395, 1.121, 6.033], [9.317, 10.016, 9.352], [3.404, 4.086, 10.57], [0.201, 0.15, 7.117], [9.241, 6.435, 7.366], [7.943, 5.784, 8.057], [0.214, 2.012, 10.588], [3.154, 8.936, 8.966], [0.128, 8.511, 11.05], [3.164, 2.669, 9.787], [5.884, 4.93, 5.465], [5.724, 4.121, 21.518], [5.726, 7.622, 21.512], [8.252, 0.628, 21.713], [7.861, 5.783, 17.572], [8.249, 7.626, 21.71], [4.468, 0.621, 23.096], [5.806, 0.653, 19.355], [9.717, 4.124, 23.108], [2.998, 7.618, 21.703], [4.272, 4.222, 17.677], [1.695, 7.596, 17.765], [0.477, 0.634, 21.514], [6.824, 4.008, 17.664], [9.86, 9.683, 19.414], [4.469, 4.119, 23.101], [8.003, 0.836, 15.919], [0.541, 7.784, 19.44], [5.758, 2.373, 23.476], [7.498, 9.86, 14.524], [0.473, 4.122, 21.525], [9.718, 7.625, 23.097], [3.047, 5.861, 17.856], [10.208, 3.784, 16.511], [3.318, 2.367, 23.53], [9.453, 7.415, 18.195], [4.28, 5.958, 19.491], [0.509, 9.376, 23.459], [6.877, 5.86, 19.641], [1.886, 9.372, 21.992], [0.476, 7.62, 21.514], [3.002, 0.624, 21.705], [3.319, 9.369, 23.517], [9.377, 4.566, 18.504], [8.298, 9.202, 18.29], [5.642, 3.998, 19.281], [9.234, 9.689, 16.564], [8.568, 5.88, 23.529], [9.721, 0.625, 23.099], [5.728, 0.632, 21.516], [1.882, 2.372, 22.004], [4.231, 8.683, 14.049], [5.757, 9.372, 23.463], [1.777, 9.33, 19.893], [7.134, 5.874, 22.001], [0.786, 0.667, 19.292], [8.249, 4.125, 21.722], [4.315, 7.436, 17.385], [3.319, 5.874, 23.527], [5.488, 7.612, 19.288], [7.136, 9.376, 22.0], [1.754, 2.391, 19.942], [6.966, 9.297, 19.9], [3.196, 9.244, 17.311], [6.828, 2.388, 19.942], [4.466, 7.619, 23.091], [1.881, 5.869, 22.004], [8.57, 9.375, 23.528], [0.485, 4.01, 19.424], [0.508, 5.876, 23.475], [7.134, 2.375, 22.006], [1.426, 5.893, 19.812], [9.337, 5.56, 16.17], [4.524, 2.054, 18.861], [1.562, 4.344, 17.726], [7.201, 0.433, 17.784], [3.239, 5.529, 15.701], [4.532, 9.458, 19.053], [9.215, 2.316, 15.701], [8.57, 2.374, 23.535], [5.757, 5.873, 23.468], [0.51, 2.371, 23.478], [2.998, 4.12, 21.719], [4.754, 9.9, 16.303], [4.89, 8.39, 12.048], [5.502, 3.919, 15.8], [1.005, 6.424, 14.632], [5.756, 7.87, 15.543], [0.054, 2.243, 18.167], [6.718, 7.846, 13.242], [4.184, 6.468, 11.578], [10.269, 6.628, 13.664], [2.871, 2.458, 17.383], [9.364, 7.911, 14.037], [6.536, 5.889, 15.911], [5.208, 0.245, 12.245], [0.089, 7.897, 16.056], [2.675, 8.506, 14.189], [2.108, 0.392, 17.792], [2.066, 8.937, 15.552], [4.849, 0.661, 14.537], [3.856, 2.314, 15.505]]}, "structure_after_r2SCAN": {"cell_angstrom": [10.5, 10.5, 29.0], "elements": "Si Si O O O O O Si O O Si O O O Si O O O Si O O Si Si O O O O Si O O O O Si O Si O Si O Si O O O O O Si O Si Si Si O O Si Si O O O O O O Si O O O O O Si O Si Si O Si O O O O Hf O Hf Hf Hf O O O O O O Hf Hf Hf O O O Hf Hf Hf O O O O O Hf O O O O Hf Hf O O Hf O Hf O O O Hf Hf O O O Hf Hf O O Hf O Hf Hf O Hf O Hf O O O O O O O O O O O O O Gd Gd O Gd O O O Be Gd O O O Gd Be O O Gd O", "tags": "0001110101000000110010010001101100011110110111111000000001011011000101102221221221121121121221121121222211112222121212121211112221221111111122221111111111111111111", "positions_angstrom": [[7.484, 8.54, 6.429], [7.099, 0.85, 6.418], [1.597, 6.34, 6.087], [4.39, 1.654, 10.107], [5.332, 4.368, 12.407], [8.594, 9.471, 11.922], [4.735, 9.194, 9.096], [1.65, 7.855, 11.328], [6.748, 2.186, 5.551], [10.637, 0.538, 11.235], [2.865, 2.581, 6.554], [6.34, 3.605, 7.662], [8.898, 7.745, 6.476], [1.711, 3.65, 6.117], [1.023, 4.974, 6.728], [5.766, 0.5, 7.317], [2.794, 4.899, 12.87], [7.968, 4.52, 12.061], [5.43, 6.338, 6.193], [4.28, 2.982, 5.914], [6.671, 2.442, 11.208], [6.027, 9.98, 8.568], [9.657, 0.68, 8.248], [10.012, 2.963, 11.595], [5.428, 6.012, 7.808], [2.886, 7.628, 8.044], [1.308, 4.886, 8.33], [3.927, 5.049, 11.737], [1.595, 6.428, 10.533], [9.919, 5.189, 6.537], [6.612, 0.222, 9.857], [7.261, 7.794, 17.227], [6.574, 5.019, 8.445], [10.076, 2.051, 9.042], [5.82, 3.424, 6.121], [10.266, 5.338, 12.818], [5.738, 1.187, 10.855], [1.516, 3.734, 14.895], [8.235, 8.571, 13.255], [6.456, 7.503, 5.763], [1.828, 2.308, 10.439], [9.861, 5.079, 10.201], [7.07, 8.876, 7.977], [1.977, 8.08, 12.858], [6.599, 4.039, 11.422], [6.417, 4.812, 10.01], [9.556, 4.512, 11.705], [2.266, 5.107, 14.41], [9.784, 9.728, 10.855], [3.097, 2.569, 8.153], [2.08, 8.963, 5.958], [1.762, 10.338, 6.788], [2.645, 7.499, 6.439], [8.332, 1.097, 7.438], [2.472, 10.2, 8.232], [7.482, 9.965, 5.617], [10.321, 6.966, 8.487], [2.768, 8.769, 10.512], [4.007, 6.961, 5.75], [0.558, 5.844, 9.441], [6.718, 1.882, 14.726], [2.395, 1.121, 6.033], [9.335, 9.994, 9.314], [3.618, 4.144, 10.401], [0.201, 0.15, 7.117], [9.241, 6.435, 7.366], [7.943, 5.784, 8.057], [0.262, 2.007, 10.56], [3.154, 8.936, 8.966], [0.197, 8.429, 10.937], [3.219, 2.716, 9.753], [5.884, 4.93, 5.465], [6.122, 4.139, 20.967], [6.125, 7.64, 20.96], [8.65, 0.646, 21.161], [8.179, 5.807, 17.0], [8.647, 7.644, 21.158], [4.866, 0.639, 22.544], [6.185, 0.669, 18.841], [10.116, 4.142, 22.556], [3.396, 7.636, 21.151], [4.618, 4.264, 17.246], [2.073, 7.659, 17.293], [0.875, 0.652, 20.962], [7.202, 4.008, 17.154], [10.207, 9.652, 18.908], [4.867, 4.137, 22.549], [8.232, 0.828, 15.441], [0.867, 7.804, 18.892], [6.156, 2.391, 22.924], [7.573, 9.62, 14.371], [0.871, 4.14, 20.973], [10.116, 7.643, 22.545], [3.386, 5.874, 17.473], [10.412, 3.65, 16.059], [3.716, 2.385, 22.978], [9.845, 7.466, 17.542], [4.666, 5.955, 19.072], [0.907, 9.394, 22.907], [7.264, 5.889, 19.117], [2.284, 9.39, 21.44], [0.874, 7.638, 20.962], [3.4, 0.643, 21.153], [3.717, 9.387, 22.965], [9.75, 4.672, 17.916], [8.659, 9.211, 17.736], [6.03, 3.99, 18.757], [9.637, 9.888, 16.096], [8.966, 5.898, 22.977], [10.119, 0.644, 22.547], [6.126, 0.65, 20.965], [2.28, 2.39, 21.452], [4.507, 8.732, 13.586], [6.155, 9.391, 22.911], [2.143, 9.344, 19.323], [7.532, 5.892, 21.449], [1.056, 0.703, 18.796], [8.647, 4.143, 21.17], [4.636, 7.472, 17.049], [3.717, 5.892, 22.975], [5.884, 7.593, 18.821], [7.534, 9.394, 21.448], [2.075, 2.42, 19.395], [7.386, 9.324, 19.37], [3.532, 9.296, 17.146], [7.219, 2.389, 19.415], [4.864, 7.637, 22.539], [2.279, 5.887, 21.452], [8.968, 9.393, 22.976], [0.802, 4.046, 18.905], [0.906, 5.894, 22.923], [7.532, 2.394, 21.454], [1.804, 5.929, 19.289], [9.383, 5.284, 15.433], [4.921, 2.066, 18.34], [1.9, 4.386, 17.296], [7.549, 0.454, 17.299], [3.556, 5.537, 15.332], [4.909, 9.466, 18.729], [9.519, 2.224, 15.121], [8.968, 2.392, 22.983], [6.155, 5.891, 22.916], [0.908, 2.389, 22.926], [3.396, 4.139, 21.167], [5.053, 9.962, 16.081], [5.306, 8.388, 11.632], [5.794, 3.941, 15.275], [1.158, 6.285, 14.663], [5.956, 7.915, 15.171], [0.257, 2.275, 17.731], [6.957, 7.656, 12.875], [4.282, 6.544, 11.338], [10.144, 6.149, 14.013], [3.145, 2.52, 16.922], [9.462, 7.74, 13.923], [6.76, 5.94, 15.505], [5.332, 0.241, 12.068], [0.603, 8.271, 15.481], [3.02, 8.62, 13.865], [2.376, 0.455, 17.335], [2.567, 9.176, 15.216], [4.962, 0.637, 14.252], [4.096, 2.424, 15.027]]}, "run_times": ["melt and quench of 2 cells with the learned potential PET-MAD, 64 runs (163 atoms): 2,070 to 7,181 s each on 4 vCPUs (AMD EPYC, Intel Xeon).", "r²SCAN relaxation in VASP, 127 runs (163 atoms): 736 to 7,932 s each on 16 vCPUs (AMD EPYC, Intel Xeon).", "HSE06 single point in VASP, 4 runs (163 atoms): 1,262 to 3,246 s each on 16 vCPUs (AMD EPYC)."]}